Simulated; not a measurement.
{"formula": "La2MnRu2", "space_group": "Immm", "property": "Mössbauer parameters", "of": {"nucleus": "99Ru"}, "method": {"name": "r²SCAN", "program": "dft", "known_error": "In our tests its isomer shifts missed 11 measured ones by 0.06 mm/s on average, of a range of 1.9."}, "notes": ["The parameters are for atoms at rest. Velocities are for the γ ray of 89.4 keV. The coupling is eQVzz, for the excited level's tabulated quadrupole moment Q of +231 mb (Stone, IAEA, INDC(NDS)-0833, 2021).", "The hyperfine field rests on the calculated magnetic order, leaves out its orbital and dipolar parts, which can be as large, and isn't given as a value. In our tests on two oxides, with parallel spins, it was 0.9 and 2.9 times the measured one.", "The isomer shift is against Ru metal, from the density at the nucleus by a straight line that is fitted to the measured shifts of 11 sites. Four of those are complex ions, which we calculated in salts of our own choice. We haven't compared this nucleus's calculated couplings with measured ones.", "The gradients are those of the magnetic state, whose order, uneven filling of the orbitals or slight distortion can give a site a gradient or an asymmetry that the structure's symmetry forbids.", "The remaining notes are on the crystal's structure and ground state.", "A non-collinear magnetic order, of which none was calculated, may be lower.", "r²SCAN can give a metal moments that are too large, or that the real one lacks, and can choose the wrong order."], "values": {"sites": {"Ru": {"isomer_shift_mm_per_s": 0.08, "quadrupole_coupling_mm_per_s": -0.87, "Vzz_1e21_V_per_m2": -11.2, "asymmetry": 0.48, "Vzz_axis": "along b", "contact_hyperfine_field_T": null}}}, "structure": {"cell": {"a": 4.176, "b": 6.015, "c": 8.665}, "sites": [["La", "4i", 0, 0, 0.2989], ["Mn", "2b", 0, 0.5, 0.5], ["Ru", "4g", 0, 0.2542, 0]], "relaxed_in": "r²SCAN", "starting_structure": "a calculated one from the Alexandria database"}, "ground_state": {"method": "r²SCAN", "program": "dft", "energy_above_hull_meV_per_atom": 52, "magnetic_order": "antiferromagnetic"}, "notes_on_the_results": {"notes": ["At Ru the calculation gives a contact hyperfine field of zero.", "By Löwdin's projections, Ru's d orbitals hold 7.57 electrons, and dxy + dx²−y² − (dxz + dyz)/2 − dz² is +0.10, with z along the axis of Vzz. These counts move charge from anions to cations, so they compare only between sites with like neighbours, and to about 0.03 electron. A positive imbalance makes Vzz more positive, but uneven p orbitals, which aren't counted, often outweigh it."]}, "run_times": {"this_property": ["r²SCAN single point with electric field gradients, 2 runs (10 atoms, spin-polarised): 89 s (847 k-points) and 3.2 min (2,025 k-points) on 16 vCPUs (AMD EPYC).", "r²SCAN single point (10 atoms, 405 k-points, spin-polarised): 62 s on 16 vCPUs (AMD EPYC).", "Together these used 92 vCPU-minutes."]}}